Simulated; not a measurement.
{"formula": "TaPt9In2", "space_group": "P4/mmm", "property": "pair of antisites", "of": {"defect": "In and Ta on each other's sites", "charge": 0}, "method": {"name": "r²SCAN supercell, relaxed in a fixed cell", "program": "dft", "known_error": "It wasn't checked against measurement; in our tests larger cells changed it by up to 0.52 eV, and may change it by more where the two atoms aren't neighbours or leave their sites."}, "notes": ["Two nearby atoms of unlike elements, from among In, Pt and Ta, were exchanged in a supercell of 96 atoms that repeats every 11.3 Å, and all atoms were relaxed in the fixed cell.", "An element's sites are numbered in the order in which the structure lists them.", "The values leave out spin–orbit coupling."], "structure": {"cell": {"a": 4.004, "c": 11.969}, "sites": [["Ta", "1a", 0, 0, 0], ["Pt", "1c", 0.5, 0.5, 0], ["Pt", "2e", 0, 0.5, 0.5], ["Pt", "2h", 0.5, 0.5, 0.3295], ["Pt", "4i", 0, 0.5, 0.158], ["In", "2g", 0, 0, 0.335]], "relaxed_in": "r²SCAN", "starting_structure": "a calculated one from the Alexandria database"}, "values": {"energy_to_exchange_two_nearby_atoms_eV": 0.08}, "ground_state": {"method": "r²SCAN", "program": "dft", "energy_above_hull_meV_per_atom": 0, "magnetic_order": "none"}, "notes_on_the_results": {"notes": ["The cheapest pair is In–Ta (4.01 Å), whose exchange takes 0.08 eV.", "The mean distance to the atoms that were nearest to each site goes from 2.85 to 2.79 Å with Ta on In's site (12 Pt, which end at 2.72 to 2.90 Å) and from 2.78 to 2.83 Å with In on Ta's site (12 Pt).", "A learned potential (PET-OMat) gave DFT its first guess, and found no other low minimum by pushing the atoms around this pair, leaving aside any in which it goes back. Further pairs were relaxed only with that potential, which puts In–Pt2 (2.81 Å), In–Pt3 (2.83 Å), In–Pt4 (2.92 Å) and 5 more higher, though it can misrank them."]}, "run_times": {"this_property": ["The learned potential PET-OMat, relaxations of a supercell with an antisite pair (96 atoms, 9 defect positions): 27 s on 16 vCPUs (AMD EPYC).", "r²SCAN relaxation in a fixed cell, 2 runs (96 atoms, 3×3×3 k-mesh, 4 steps): 75 s to 1.8 min each on 16 vCPUs (AMD EPYC).", "r²SCAN single point, 4 runs: from 13 s (12 atoms, 1,000 k-points) to 3.8 min (96 atoms, 5×5×5 k-mesh) on 16 vCPUs (AMD EPYC), summing to 10 min.", "r²SCAN single point (12 atoms, 216 k-points): 12 s on 4 vCPUs (AMD EPYC).", "Together these used 3.7 vCPU-hours.", "Its runs, timed or not, include those on the perfect crystal."]}}